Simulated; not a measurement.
{"formula": "Ba3CaSi2", "space_group": "Ibam", "property": "point defect", "of": {"defect": "Fe on Ca's site"}, "method": {"name": "r²SCAN supercell at one k-point, searched from several starting structures in PBEsol, corrected for its size, and set against HSE06's band edges", "program": "VASP 6.6.1, with our DFT code for the band edges and the permittivity, and pydefect 0.10.1 for the correction", "known_error": "Twenty-nine levels of Ti to Cu, nearly all in tetrahedral semiconductors, were 0.2 eV from measured ones on average, but both in gaps of over 3.5 eV were 0.8 too high; formation energies were 0.5 eV off for Schottky and Frenkel pairs, nearly all in halides, and a like calculation of neutral oxygen vacancies was 0.8 eV off."}, "notes": ["Charges from +4 to −4 were calculated, in a supercell of 48 atoms whose images lie 10.6 Å apart. There, at one mean-value k-point, away from Γ, VASP relaxed 50 defect structures with PBEsol, and then, with r²SCAN, the best at each charge that the defect held. A relaxation stops, often at its first step in the second functional, once it is predicted to gain under 4 meV more in the first or 8 meV in the second, and that gain is counted. One that runs out of steps may have up to 50 meV left. The size correction (after Kumagai and Oba) uses a static permittivity of 21 to 63 by axis, from our DFT code's perturbation theory with r²SCAN. That functional gives this crystal a direct gap of only 0.15 eV, so the permittivity is a rough one, from a coarse k-mesh that avoids the points of high symmetry.", "An electron that might trap itself beside it wasn't sought. Only the nearest neighbours are listed, so longer bonds may be left out."], "caution": "Some of these results are doubtful; see the notes after them.", "structure": {"cell": {"a": 7.693, "b": 16.066, "c": 7.276}, "sites": [["Ba", "4a", 0, 0, 0.25], ["Ba", "8j", 0.204, 0.313, 0], ["Ca", "4b", 0.5, 0, 0.25], ["Si", "8j", 0.2225, 0.6131, 0]], "relaxed_in": "r²SCAN", "starting_structure": "a calculated one from the Alexandria database"}, "values": {"host_band_gap_eV": 0.34, "stable_charges": [2, 1, 0], "further_charges_may_be_stable": true, "transition_levels": [{"charges": "+2/+1", "above_valence_band_eV": 0.2, "below_conduction_band_eV": 0.15}, {"charges": "+1/0", "above_valence_band_eV": null, "below_conduction_band_eV": null}], "formation_energy_with_fermi_level_at_valence_band_top_eV": {"+3": 2.0, "+2": 1.83, "+1": 2.03, "0": null}, "formation_energy_with_fermi_level_in_mid_gap_eV": 2.17, "growth_for_these_energies": {"favours_the_defect": "most", "chemical_potentials_from_elements_at_0_K_eV": {"Fe": -0.03, "Ca": -0.53}, "in_equilibrium_with": ["the phases into which the crystal would decompose, in its place", "solid Ba₂Si from the Materials Project", "solid BaCaSi from the Materials Project", "solid Ba₃Si₂ (structure by analogy)", "solid Fe₁₃Si₂ (structure by analogy)"]}, "unpaired_electrons": {"+2": 4, "+1": null}}, "ground_state": {"method": "r²SCAN", "program": "our DFT code", "energy_above_hull_meV_per_atom": 44, "magnetic_order": "none"}, "notes_on_the_results": {"notes": ["Aligned by the mean electrostatic potential, HSE06's valence-band top lies 0.18 eV below r²SCAN's, and its conduction-band bottom 0.03 eV above r²SCAN's, whose gap is 0.13 eV with the supercell's settings. Unless it is said below, a deep level stays put while those edges move, so its depth changes by that edge's shift.", "The level (+1/0) isn't given: a further electron may well be held like the one before it, but this method can't show how deeply. It isn't known whether the defect can turn negative.", "At a charge of +1, with three unpaired electrons and 91% of the atoms' spin on one Fe, it has 4 Si at 2.56 to 2.67 Å and 2 Ca at 3.58 Å, where Ca had 4 Si at 3.09 Å and 2 Ca at 3.64 Å. At a charge of +2, with four unpaired electrons and 90% of the atoms' spin on one Fe, it has 4 Si at 2.59 Å and 2 Ca at 3.60 Å, where Ca had 4 Si at 3.09 Å and 2 Ca at 3.64 Å.", "These energies put the crystal 44 meV per atom above its competing phases of other formulas, so it is taken as level with them, which narrows the chemical potentials' range or fixes them.", "Where Fe has a partly filled d or f shell, its levels are less sure, since r²SCAN misplaces such a shell. The spin isn't settled, since with five unpaired electrons the charge of +1 lies only about 0.15 eV higher than with three. At a charge of +4 a state with four unpaired electrons lay lowest in PBEsol, but had some of its charge in a band. So the one that was kept, with no unpaired electrons, may be an excited state, and that charge more stable than it seems. That near the valence-band top, and at so high a charge, (+2/+1) may not lie in the gap at all, given the error of the correction for the cell's size.", "These further numbers aren't settled. By r²SCAN's own states, at +4, +3, +2, +1, 0, −1, −2, −3 and −4, (+1/0) lies 0.18 eV inside the conduction band.", "These numbers aren't settled, and are only for information. With the Fermi level at the valence-band top, the formation energy came out at 2.37 eV or less at a charge of 0. A bound isn't a run's energy, but that of the next charge with a weakly bound carrier added.", "With the Fermi level at the valence-band top, the formation energy is 3.32 eV at a charge of +4, 3.10 eV at −1, 3.80 eV at −2, 4.57 eV at −3 and 5.41 eV at −4. By these runs those charges are never stable, and in a larger cell the defect may not keep them.", "The remaining notes are on the crystal's structure and ground state.", "In r²SCAN, a gap as narrow as this crystal's is often half the real one, or less."]}, "run_times": {"this_property": ["Our DFT code, r²SCAN single point, 2 runs (12 atoms): 5 s (24 k-points) and 9 s (96 k-points) on 4 vCPUs (AMD EPYC).", "Our DFT code, HSE06 single point with band energies, 3 runs (12 atoms, 32 k-points): from 2.4 min to 3.3 min (both of those: bands at 4 k-points) on 16 vCPUs, summing to 8.3 min.", "Our DFT code, r²SCAN single point with band energies (12 atoms, 48 k-points, bands at 4 k-points): 17 s on 4 vCPUs (Intel Xeon).", "Our DFT code, r²SCAN DFPT permittivity and Born charges with their ground state (12 atoms, 16 k-points): 2.3 min on 16 vCPUs (AMD EPYC).", "Our DFT code, r²SCAN DFPT Γ-point phonons with their ground state (12 atoms, 16 k-points): 9.3 min on 16 vCPUs (Intel Xeon).", "pydefect, finite-size charge corrections, 58 runs: 2 to 4 s each on 4 vCPUs (AMD EPYC), summing to 2.6 min.", "Its runs, timed or not, include those on the perfect crystal, and any on an element, but not those behind its hull of competing phases."]}}